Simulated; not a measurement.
{"formula": "Ba2MgF6", "space_group": "I4/mmm", "property": "refractive index and optical absorption", "method": {"name": "r²SCAN by independent particles, moved to HSE06's gap, without excitons, local fields, phonons or spin–orbit coupling", "program": "dft", "known_error": "In our tests on 54 crystals with direct gaps over 1.2 eV, it missed the refractive index measured below the gap by 3% on average, while Abbe numbers were about a quarter too high, and absorption near the edge was often only half the measured."}, "notes": ["The onsets rest on HSE06's gap, which is too narrow in such halides, and leave out excitons, which lower a real edge and so take back part of that error. In our tests on five, that gap lay from 1.5 eV under the measured edge of absorption to 0.3 above it.", "Coordinates of k are in the reciprocal axes of the conventional cell.", "The remaining notes are on the crystal's structure and ground state.", "The gap of a halide in r²SCAN is typically 25 to 35% too narrow, by our tests."], "values": {"refractive_index_at_long_wavelengths": 1.53, "electronic_permittivity": 2.35, "refractive_index_at_589_nm": 1.54, "birefringence_at_long_wavelengths": 0.003, "birefringence_at_589_nm": 0.003, "abbe_number": 97, "onset_of_direct_absorption_at_1_per_μm_eV": 9.37, "onset_above_band_gap_eV": 0.37, "onset_of_direct_absorption_at_10_per_μm_eV": 10.28, "direct_absorption_at_589_nm_per_μm": 0, "efficiency_of_an_ideal_solar_cell_0.5_μm_thick_by_direct_absorption_percent": 0.0}, "structure": {"cell": {"a": 4.034, "c": 16.385}, "sites": [["Ba", "4e", 0, 0, 0.3495], ["Mg", "2a", 0, 0, 0], ["F", "4c", 0, 0.5, 0], ["F", "4d", 0, 0.5, 0.25], ["F", "4e", 0, 0, 0.1174]], "relaxed_in": "r²SCAN", "starting_structure": "a calculated one, made by putting other elements into a structure from the Materials Project or the Crystallography Open Database and relaxing it with the learned potential PET-OMat"}, "ground_state": {"method": "r²SCAN", "program": "dft", "energy_above_hull_meV_per_atom": 7, "magnetic_order": "none"}, "notes_on_the_results": {"notes": ["Every transition is moved up by 1.37 eV, which makes the least direct gap 9.03 eV, as in HSE06. The band gap in HSE06 is 9.00 eV, and without phonons nothing is absorbed between the two.", "The transition across r²SCAN's least direct gap, at the zone-boundary point k = (0, 0, 1), is forbidden or nearly so: its Kane energy 2|p|²/m is under 0.01 eV. The first transition at that point whose mean Kane energy is 1 eV or more lies 1.07 eV higher.", "Direct absorption that is under 1 per μm, but can still matter in a thick piece, begins at the least direct gap of 9.03 eV.", "Some polarisation reaches 1 per μm at 9.35 eV, and at 9.64 eV all of them do, a spread of 0.29 eV. By axis, it is first reached at 9.35 eV across c and 9.64 eV along c.", "Up to 16 eV, the mean ε₂, smoothed, has peaks of 4.8 at 11.6 eV, 2.8 at 13.1 eV and 1.6 at 15.1 eV."]}, "run_times": {"this_property": ["HSE06 single point with band energies (9 atoms, 75 k-points, bands at 5 k-points): 18 s on 16 vCPUs (AMD EPYC).", "r²SCAN single point with independent-particle optics, 2 runs (9 atoms, 147 k-points): 9 s (1 k-point for the optics, 34 empty bands) and 2.3 min (45 empty bands) on 4 vCPUs (AMD EPYC).", "Together these used 15 vCPU-minutes."]}}